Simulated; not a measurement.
{"formula": "Mg6PtZn", "space_group": "I4/mmm", "property": "orbital make-up of the electronic states", "method": {"name": "r²SCAN, with Löwdin's projections of the states", "program": "our DFT code", "known_error": "In our tests on 61 crystals, our DFT code and VASP agreed within 0.05 eV on a centre and 1 point on a share nine times in ten, but another choice of orbitals often changes a share by 10 to 60% of itself, and typically moves a centre by 0.1 eV, or by 0.3 for an early metal's d and 0.7 for a metal's p."}, "notes": ["Our DFT code projects the states on free atoms' orbitals, made orthogonal by Löwdin's method, and our own script averages over energy, so counts and shares are approximate.", "A shell's centre is the mean energy of the middle 80% of its filled states, over all its element's atoms, and its marks are the means around their 10% and 90% points. Its count includes its share of the bonds, so a formally empty shell has one too.", "In our tests against measurement (in arXiv:1505.05245 and arXiv:2007.11150), r²SCAN put the d states of Zn and Cd 1.6 to 3.2 eV too high.", "Energies are from the Fermi level, and states are counted down to −12 eV, or −17 for Zn 3d. A shell may have gaps between its marks, so its centre is a mean and needn't be a level. Weight in a distant band can pull a mark far out, and the centre too.", "Densities of states are of both spins, and are converged to about 5%, except beside narrow peaks and in dips. Those at the Fermi level are averaged over about 0.1 eV, so beside a steep edge they take in its tail.", "These states are calculated without spin–orbit coupling, which would split Pt 5d."], "caution": "Some of these results are doubtful; see the notes after them.", "values": {"filled_shells": {"Pt 5d": {"electrons_per_atom": 9.5, "centre_eV": -3.48, "lower_mark_eV": -4.3, "upper_mark_eV": -2.2}, "Zn 3d": {"electrons_per_atom": 10.0, "centre_eV": -7.84, "lower_mark_eV": -7.9, "upper_mark_eV": -7.8}}, "states_at_the_fermi_level_per_eV_per_atom": 0.28, "mean_states_per_eV_per_atom_in_ranges_from_the_fermi_level": {"−1.5 to 0 eV": 0.33, "−0.3 to 0 eV": 0.3, "0 to 0.3 eV": 0.29, "0 to 1.5 eV": 0.34}, "shares_at_the_fermi_level_percent": {"Pt 5d": 7, "the rest": 93}, "states_at_the_fermi_level_per_eV_per_atom_of_its_element": {"Pt 5d": 0.16, "Zn 3d": 0.003}}, "structure": {"cell": {"a": 4.611, "c": 14.358}, "sites": [["Mg", "4e", 0, 0, 0.2468], ["Mg", "8g", 0, 0.5, 0.1052], ["Pt", "2a", 0, 0, 0], ["Zn", "2b", 0, 0, 0.5]], "relaxed_in": "r²SCAN", "starting_structure": "a calculated one from the Alexandria database"}, "ground_state": {"method": "r²SCAN", "program": "our DFT code", "energy_above_hull_meV_per_atom": 65, "magnetic_order": "none"}, "notes_on_the_results": {"notes": ["Within 1.5 eV of the Fermi level the density of states, per eV and atom and averaged over about 0.1 eV, is highest (0.40) at −1.45 eV. Within 1.5 eV of the Fermi level it is lowest (0.28) at +0.25 eV.", "The rest of the states lies in shells that aren't named, such as most elements' outer s, or in no orbital, as between the atoms. At the Fermi level it is so large that the named shells are a poor description. Most metals' empty p shells aren't projected on, so their neighbours' counts and shares take in part of that weight."]}, "run_times": {"this_property": ["Our DFT code, r²SCAN single point with density of states (8 atoms, 8×8×8 k-mesh, 15×15×15 k-mesh for the density of states): 13 s on 16 vCPUs (AMD EPYC)."]}}